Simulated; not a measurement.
{"formula": "TiV5C3", "space_group": "C2/m", "property": "Bader charges", "method": {"name": "r²SCAN, with Bader's analysis of the density", "program": "our DFT code", "known_error": "In our tests on over 100 crystals, our DFT code's and VASP's mean charges of an element differed by 0.01 e in the median, and by about 0.3 e at most, in perchlorates, where our DFT code's match a calculation with all the electrons."}, "notes": ["Sites are numbered by element in the order of the structure's list, and are given only where an element's atoms differ by 0.05 e or more.", "A Bader charge is not an oxidation state: in a salt it's usually smaller, and in an alloy it also counts how the atoms share the space.", "Our own script averages the atoms' charges, and gives any maximum of the density on a bond between two like atoms of a non-metal or metalloid to those atoms.", "Electrons between the atoms, as in an electride, count as an atom's unless the density has a maximum there."], "structure": {"cell": {"a": 9.088, "b": 6.664, "c": 7.435, "beta": 115.01}, "sites": [["Ti", "4i", 0.1032, 0, 0.3051], ["V", "4g", 0, 0.2979, 0], ["V", "4i", 0.2347, 0, 0.0299], ["V", "4i", 0.4305, 0, 0.6346], ["V", "8j", 0.1633, 0.2024, 0.6719], ["C", "2a", 0, 0, 0], ["C", "2c", 0, 0, 0.5], ["C", "4i", 0.333, 0, 0.8337], ["C", "4i", 0.3403, 0, 0.3336]], "relaxed_in": "r²SCAN", "starting_structure": "a calculated one from the Alexandria database"}, "values": {"mean_charges_e": {"Ti": 1.41, "V": 0.98, "C": -2.1}, "charges_of_unlike_sites_e": {"V1": 1.0, "V2": 1.0, "V3": 0.95, "V4": 0.97}, "mean_basin_volumes_Å3": {"Ti": 9.8, "V": 11.3, "C": 12.0}}, "ground_state": {"method": "r²SCAN", "program": "our DFT code", "energy_above_hull_meV_per_atom": 66, "magnetic_order": "none"}, "run_times": {"this_property": ["Our DFT code, r²SCAN single point with Bader charges (18 atoms, 432 k-points): 45 s on 16 vCPUs (AMD EPYC)."]}}